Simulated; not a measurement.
{"formula": "TlNiF3", "space_group": "P6_3/mmc", "property": "shifts of the vibrations at Γ with pressure", "method": {"name": "harmonic modes at Γ, from force constants by displacements in r²SCAN+U, in cells with 2% less and more volume, with the shape and atoms relaxed, in the same magnetic order", "program": "The DFT code, with our own scripts for the modes and their slopes", "known_error": "We haven't tested a magnet's slopes against measurement, but in 14 insulators without moments, half of 62 measured slopes, all under 10 cm⁻¹ per GPa, were met within 0.4."}, "notes": ["A Grüneisen parameter is −d ln ν/d ln V, and a slope is that times the frequency over the bulk modulus, both at zero pressure and 0 K.", "Under 50 cm⁻¹ neither a Grüneisen parameter nor a slope counts as a value, since a small error in the forces can change them much.", "In our tests, two codes' Grüneisen parameters differed by up to 0.15 for lines above 170 cm⁻¹, and mostly by up to 0.4 for those from 90 to 150, and none under 90 was compared. For a line near 90 cm⁻¹ that pressure softens fast, they were −5.9 and −4.4.", "Polar modes are taken at their transverse frequencies.", "The vibrations are calculated without spin–orbit coupling, which can shift them with such heavy atoms.", "The remaining notes are on the crystal's structure and ground state.", "In our tests on five chlorides and bromides, the gap in r²SCAN with a U was up to 1.5 eV too narrow. We have tested no fluoride, whose gap may be several eV too narrow.", "r²SCAN+U can choose the wrong magnetic order, or give one to a crystal that really has none."], "structure": {"cell": {"a": 5.857, "c": 14.327}, "sites": [["Tl", "2b", 0, 0, 0.25], ["Tl", "4f", "1/3", "2/3", 0.0949], ["Ni", "2a", 0, 0, 0], ["Ni", "4f", "1/3", "2/3", 0.6545], ["F", "6h", 0.5183, 0.0366, 0.25], ["F", "12k", 0.1658, 0.3316, 0.5794]], "relaxed_in": "r²SCAN+U (U = 2.4 eV on Ni)", "starting_structure": "a calculated one from the Materials Cloud three-dimensional crystals database, as copied in the data set Massive Atomic Diversity"}, "values": {"highest_mode_slope_cm-1_per_GPa": 11.0, "highest_mode_gruneisen_parameter": 1.61, "least_gruneisen_parameter_of_modes_from_50_cm-1": 0.0, "modes": [{"frequency_cm-1": 38, "symmetry": "E2g", "allowed_in": "Raman", "gruneisen_parameter": null, "slope_cm-1_per_GPa": null, "kinetic_energy_and_motion": "Tl 93%"}, {"frequency_cm-1": 39, "symmetry": "E2u", "allowed_in": "neither Raman nor infrared", "gruneisen_parameter": null, "slope_cm-1_per_GPa": null, "kinetic_energy_and_motion": "Tl 83%"}, {"frequency_cm-1": 48, "symmetry": "B1g", "allowed_in": "neither Raman nor infrared", "gruneisen_parameter": null, "slope_cm-1_per_GPa": null, "kinetic_energy_and_motion": "Tl 100%"}, {"frequency_cm-1": 51, "symmetry": "A2u", "allowed_in": "infrared", "gruneisen_parameter": 3.2, "slope_cm-1_per_GPa": 2.2, "kinetic_energy_and_motion": "Tl 88%"}, {"frequency_cm-1": 51, "symmetry": "E1g", "allowed_in": "Raman", "gruneisen_parameter": 2.9, "slope_cm-1_per_GPa": 2.0, "kinetic_energy_and_motion": "Tl 96%"}, {"frequency_cm-1": 54, "symmetry": "E1u", "allowed_in": "infrared", "gruneisen_parameter": 2.8, "slope_cm-1_per_GPa": 2.0, "kinetic_energy_and_motion": "Tl 98%"}, {"frequency_cm-1": 54, "symmetry": "A1g", "allowed_in": "Raman", "gruneisen_parameter": 2.8, "slope_cm-1_per_GPa": 2.0, "kinetic_energy_and_motion": "Tl 99%"}, {"frequency_cm-1": 56, "symmetry": "B2u", "allowed_in": "neither Raman nor infrared", "gruneisen_parameter": 2.4, "slope_cm-1_per_GPa": 1.8, "kinetic_energy_and_motion": "Tl 98%"}, {"frequency_cm-1": 57, "symmetry": "E2g", "allowed_in": "Raman", "gruneisen_parameter": 2.8, "slope_cm-1_per_GPa": 2.1, "kinetic_energy_and_motion": "Tl 100%"}, {"frequency_cm-1": 60, "symmetry": "B1g", "allowed_in": "neither Raman nor infrared", "gruneisen_parameter": 1.9, "slope_cm-1_per_GPa": 1.6, "kinetic_energy_and_motion": "Tl 99%"}, {"frequency_cm-1": 66, "symmetry": "A2u", "allowed_in": "infrared", "gruneisen_parameter": 3.6, "slope_cm-1_per_GPa": 3.2, "kinetic_energy_and_motion": "Tl 47%, F 28%, Ni 25%"}, {"frequency_cm-1": 76, "symmetry": "E1u", "allowed_in": "infrared", "gruneisen_parameter": 3.8, "slope_cm-1_per_GPa": 3.9, "kinetic_energy_and_motion": "Tl 38%, F 35%, Ni 27%"}, {"frequency_cm-1": 86, "symmetry": "E2u", "allowed_in": "neither Raman nor infrared", "gruneisen_parameter": 2.8, "slope_cm-1_per_GPa": 3.2, "kinetic_energy_and_motion": "F 48%, Ni 35%, Tl 17%"}, {"frequency_cm-1": 98, "symmetry": "E1g", "allowed_in": "Raman", "gruneisen_parameter": 1.4, "slope_cm-1_per_GPa": 1.9, "kinetic_energy_and_motion": "F 86%"}, {"frequency_cm-1": 101, "symmetry": "A2g", "allowed_in": "neither Raman nor infrared", "gruneisen_parameter": 1.8, "slope_cm-1_per_GPa": 2.4, "kinetic_energy_and_motion": "F 100%"}, {"frequency_cm-1": 104, "symmetry": "E2g", "allowed_in": "Raman", "gruneisen_parameter": 1.9, "slope_cm-1_per_GPa": 2.6, "kinetic_energy_and_motion": "F 78%, Ni 16%"}, {"frequency_cm-1": 126, "symmetry": "B2g", "allowed_in": "neither Raman nor infrared", "gruneisen_parameter": 0.9, "slope_cm-1_per_GPa": 1.6, "kinetic_energy_and_motion": "F 100%"}, {"frequency_cm-1": 127, "symmetry": "E2g", "allowed_in": "Raman", "gruneisen_parameter": 1.2, "slope_cm-1_per_GPa": 2.1, "kinetic_energy_and_motion": "F 77%, Ni 21%"}, {"frequency_cm-1": 131, "symmetry": "B1u", "allowed_in": "neither Raman nor infrared", "gruneisen_parameter": 1.9, "slope_cm-1_per_GPa": 3.4, "kinetic_energy_and_motion": "F 100%"}, {"frequency_cm-1": 135, "symmetry": "B1g", "allowed_in": "neither Raman nor infrared", "gruneisen_parameter": 1.6, "slope_cm-1_per_GPa": 2.9, "kinetic_energy_and_motion": "Ni 69%, F 31%"}, {"frequency_cm-1": 145, "symmetry": "B2u", "allowed_in": "neither Raman nor infrared", "gruneisen_parameter": 1.2, "slope_cm-1_per_GPa": 2.3, "kinetic_energy_and_motion": "Ni 62%, F 38%"}, {"frequency_cm-1": 152, "symmetry": "E1u", "allowed_in": "infrared", "gruneisen_parameter": 1.3, "slope_cm-1_per_GPa": 2.6, "kinetic_energy_and_motion": "F 88%"}, {"frequency_cm-1": 165, "symmetry": "A2g", "allowed_in": "neither Raman nor infrared", "gruneisen_parameter": 1.4, "slope_cm-1_per_GPa": 3.2, "kinetic_energy_and_motion": "F 100%"}, {"frequency_cm-1": 176, "symmetry": "A1u", "allowed_in": "neither Raman nor infrared", "gruneisen_parameter": 0.83, "slope_cm-1_per_GPa": 2.0, "kinetic_energy_and_motion": "F 100%"}, {"frequency_cm-1": 177, "symmetry": "E1u", "allowed_in": "infrared", "gruneisen_parameter": 0.7, "slope_cm-1_per_GPa": 1.7, "kinetic_energy_and_motion": "F 98%"}, {"frequency_cm-1": 180, "symmetry": "E2u", "allowed_in": "neither Raman nor infrared", "gruneisen_parameter": 0.75, "slope_cm-1_per_GPa": 1.8, "kinetic_energy_and_motion": "F 100%"}, {"frequency_cm-1": 188, "symmetry": "B1u", "allowed_in": "neither Raman nor infrared", "gruneisen_parameter": 1.0, "slope_cm-1_per_GPa": 2.5, "kinetic_energy_and_motion": "F 100%"}, {"frequency_cm-1": 193, "symmetry": "E1g", "allowed_in": "Raman", "gruneisen_parameter": 0.62, "slope_cm-1_per_GPa": 1.6, "kinetic_energy_and_motion": "F 57%, Ni 42%"}, {"frequency_cm-1": 195, "symmetry": "E2g", "allowed_in": "Raman", "gruneisen_parameter": 0.36, "slope_cm-1_per_GPa": 0.9, "kinetic_energy_and_motion": "F 100%"}, {"frequency_cm-1": 199, "symmetry": "E1g", "allowed_in": "Raman", "gruneisen_parameter": 0.18, "slope_cm-1_per_GPa": 0.5, "kinetic_energy_and_motion": "F 77%, Ni 23%"}, {"frequency_cm-1": 200, "symmetry": "A2u", "allowed_in": "infrared", "gruneisen_parameter": 0.61, "slope_cm-1_per_GPa": 1.6, "kinetic_energy_and_motion": "F 66%, Ni 34%"}, {"frequency_cm-1": 200, "symmetry": "E2u", "allowed_in": "neither Raman nor infrared", "gruneisen_parameter": 0.08, "slope_cm-1_per_GPa": 0.2, "kinetic_energy_and_motion": "F 60%, Ni 40%"}, {"frequency_cm-1": 208, "symmetry": "B1g", "allowed_in": "neither Raman nor infrared", "gruneisen_parameter": 0.3, "slope_cm-1_per_GPa": 0.8, "kinetic_energy_and_motion": "F 98%"}, {"frequency_cm-1": 212, "symmetry": "A1g", "allowed_in": "Raman", "gruneisen_parameter": 0.7, "slope_cm-1_per_GPa": 2.0, "kinetic_energy_and_motion": "F 82%, Ni 18%"}, {"frequency_cm-1": 225, "symmetry": "E1u", "allowed_in": "infrared", "gruneisen_parameter": 0.25, "slope_cm-1_per_GPa": 0.7, "kinetic_energy_and_motion": "F 55%, Ni 45%"}, {"frequency_cm-1": 230, "symmetry": "A2u", "allowed_in": "infrared", "gruneisen_parameter": 0.9, "slope_cm-1_per_GPa": 2.8, "kinetic_energy_and_motion": "Ni 76%, F 23%"}, {"frequency_cm-1": 236, "symmetry": "E2u", "allowed_in": "neither Raman nor infrared", "gruneisen_parameter": 1.13, "slope_cm-1_per_GPa": 3.6, "kinetic_energy_and_motion": "Ni 58%, F 42%"}, {"frequency_cm-1": 242, "symmetry": "E2g", "allowed_in": "Raman", "gruneisen_parameter": 0.0, "slope_cm-1_per_GPa": 0.0, "kinetic_energy_and_motion": "F 70%, Ni 29%"}, {"frequency_cm-1": 252, "symmetry": "E1u", "allowed_in": "infrared", "gruneisen_parameter": 0.51, "slope_cm-1_per_GPa": 1.7, "kinetic_energy_and_motion": "Ni 52%, F 48%"}, {"frequency_cm-1": 263, "symmetry": "E1g", "allowed_in": "Raman", "gruneisen_parameter": 1.66, "slope_cm-1_per_GPa": 5.9, "kinetic_energy_and_motion": "F 91%; stretches Ni–F"}, {"frequency_cm-1": 270, "symmetry": "A1g", "allowed_in": "Raman", "gruneisen_parameter": 0.31, "slope_cm-1_per_GPa": 1.1, "kinetic_energy_and_motion": "Ni 64%, F 35%"}, {"frequency_cm-1": 271, "symmetry": "B2u", "allowed_in": "neither Raman nor infrared", "gruneisen_parameter": 0.43, "slope_cm-1_per_GPa": 1.6, "kinetic_energy_and_motion": "F 52%, Ni 48%"}, {"frequency_cm-1": 274, "symmetry": "E2u", "allowed_in": "neither Raman nor infrared", "gruneisen_parameter": 1.57, "slope_cm-1_per_GPa": 5.8, "kinetic_energy_and_motion": "F 58%, Ni 42%; stretches Ni–F"}, {"frequency_cm-1": 275, "symmetry": "B2u", "allowed_in": "neither Raman nor infrared", "gruneisen_parameter": 0.8, "slope_cm-1_per_GPa": 2.9, "kinetic_energy_and_motion": "Ni 59%, F 40%"}, {"frequency_cm-1": 330, "symmetry": "E2g", "allowed_in": "Raman", "gruneisen_parameter": 1.29, "slope_cm-1_per_GPa": 5.7, "kinetic_energy_and_motion": "F 94%; stretches Ni–F"}, {"frequency_cm-1": 342, "symmetry": "E1u", "allowed_in": "infrared", "gruneisen_parameter": 0.92, "slope_cm-1_per_GPa": 4.2, "kinetic_energy_and_motion": "F 76%, Ni 24%; stretches Ni–F"}, {"frequency_cm-1": 348, "symmetry": "A2u", "allowed_in": "infrared", "gruneisen_parameter": 1.27, "slope_cm-1_per_GPa": 5.9, "kinetic_energy_and_motion": "F 67%, Ni 33%; stretches Ni–F"}, {"frequency_cm-1": 372, "symmetry": "E1g", "allowed_in": "Raman", "gruneisen_parameter": 2.75, "slope_cm-1_per_GPa": 13.7, "kinetic_energy_and_motion": "F 86%; stretches Ni–F"}, {"frequency_cm-1": 379, "symmetry": "E2g", "allowed_in": "Raman", "gruneisen_parameter": 2.33, "slope_cm-1_per_GPa": 11.9, "kinetic_energy_and_motion": "F 77%, Ni 23%; stretches Ni–F"}, {"frequency_cm-1": 405, "symmetry": "E2u", "allowed_in": "neither Raman nor infrared", "gruneisen_parameter": 2.63, "slope_cm-1_per_GPa": 14.3, "kinetic_energy_and_motion": "F 84%, Ni 16%; stretches Ni–F"}, {"frequency_cm-1": 406, "symmetry": "E1u", "allowed_in": "infrared", "gruneisen_parameter": 2.56, "slope_cm-1_per_GPa": 14.0, "kinetic_energy_and_motion": "F 82%, Ni 18%; stretches Ni–F"}, {"frequency_cm-1": 406, "symmetry": "B1g", "allowed_in": "neither Raman nor infrared", "gruneisen_parameter": 0.64, "slope_cm-1_per_GPa": 3.5, "kinetic_energy_and_motion": "F 74%, Ni 25%; stretches Ni–F"}, {"frequency_cm-1": 421, "symmetry": "A1g", "allowed_in": "Raman", "gruneisen_parameter": 0.53, "slope_cm-1_per_GPa": 3.0, "kinetic_energy_and_motion": "F 88%; stretches Ni–F"}, {"frequency_cm-1": 423, "symmetry": "B2u", "allowed_in": "neither Raman nor infrared", "gruneisen_parameter": 0.63, "slope_cm-1_per_GPa": 3.6, "kinetic_energy_and_motion": "F 82%, Ni 18%; stretches Ni–F"}, {"frequency_cm-1": 455, "symmetry": "A2u", "allowed_in": "infrared", "gruneisen_parameter": 1.88, "slope_cm-1_per_GPa": 11.5, "kinetic_energy_and_motion": "F 92%; stretches Ni–F"}, {"frequency_cm-1": 486, "symmetry": "B2u", "allowed_in": "neither Raman nor infrared", "gruneisen_parameter": 1.79, "slope_cm-1_per_GPa": 11.7, "kinetic_energy_and_motion": "F 86%; stretches Ni–F"}, {"frequency_cm-1": 501, "symmetry": "B1g", "allowed_in": "neither Raman nor infrared", "gruneisen_parameter": 1.67, "slope_cm-1_per_GPa": 11.2, "kinetic_energy_and_motion": "F 96%; stretches Ni–F"}, {"frequency_cm-1": 508, "symmetry": "A1g", "allowed_in": "Raman", "gruneisen_parameter": 1.61, "slope_cm-1_per_GPa": 11.0, "kinetic_energy_and_motion": "F 94%; stretches Ni–F"}], "bulk_modulus_GPa": 75, "percent_change_of_axes_for_1_percent_of_volume": {"a": 0.36, "c": 0.28}}, "ground_state": {"method": "r²SCAN+U", "program": "dft", "energy_above_hull_meV_per_atom": 0, "magnetic_order": "ferrimagnetic"}, "notes_on_the_results": {"notes": ["A separate calculation of its harmonic spectrum, by frozen waves, found no imaginary mode at its own wavevectors."]}, "run_times": {"this_property": ["r²SCAN+U relaxation in a fixed cell, 5 runs (30 atoms, 147 k-points, spin-polarised): from 28 s (2 steps) to 48 s (5 steps) on 16 vCPUs (AMD EPYC), summing to 3.0 min.", "r²SCAN+U finite-difference Γ-point phonons with their ground state, 3 runs (30 atoms, 32 k-points, spin-polarised): 4.8 to 7.5 min each on 16 vCPUs (Intel Xeon), summing to 19 min.", "Together these used 5.8 vCPU-hours."]}}